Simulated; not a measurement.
{"formula": "V5WMo2", "space_group": "Pbam", "property": "optical response and colour of a metal", "method": {"name": "r²SCAN", "program": "dft", "known_error": "In our tests on 21 metals, its reflectance near 633 nm missed the measured one by 4 percentage points in the median, but by 19 to 28 in copper, TiN and AuAl₂, and in an earlier test by 38 in VN."}, "notes": ["The spectrum is that of independent particles, without local fields or spin–orbit coupling. The free electrons' damping isn't calculated, but taken as 0.1 eV. The transitions between bands are smeared by 0.1 eV, and their lifetimes, which would smooth peaks and dips, are left out.", "A reflectance is a flat surface's at normal incidence, and the colour is that of its mirror reflection in daylight. They and ε are means over polarisations. The film is free-standing and has that mean ε, and the sunlight is AM1.5G. The sphere is far smaller than the wavelength, and a value for a range is a mean over photon energy. The dip is the lowest clear local minimum from 390 to 750 nm, and its place is only rough.", "The lowest plasmon is taken as the first energy at which ε₁ rises through zero with an ε₂ under 2, or under 5 if that zero is sharp. The strongest peak of energy loss can lie far higher. Over 8 eV ε₁ often grazes zero, so the plasmon can be many eV wide, and another zero could have counted. Its energy hasn't been tested against measurement."], "values": {"unscreened_plasma_energy_of_free_electrons_eV": 4.12, "least_unscreened_plasma_energy_over_polarisations_eV": 3.9, "polarisation_of_plasmon_and_onset": "along a", "lowest_plasmon_eV": 11.86, "interband_onset_eV": null, "reflectance_percent": {"450 nm": 58, "550 nm": 61, "633 nm": 63, "650 nm": 64}, "permittivity_at_633_nm": {"ε1": -4.3, "ε2": 32}, "dip_in_reflectance": {"wavelength_nm": 450, "reflectance_percent": 58}, "interband_ε2": {"0.5 eV": 108, "0.75 eV": 84, "1 eV": 69, "1.25 eV": 52, "1.5 eV": 42, "2 eV": 31, "3 eV": 25, "5 eV": 14}, "plasmonic_quality_−ε1/ε2_at_633_nm": 0.13, "colour_CIELAB": {"L*": 82, "a*": 1, "b*": 2, "C*": 3}, "sunlight_absorbed_by_an_opaque_piece_percent": 34, "daylight_through_a_10_nm_film_percent": 14, "width_of_hyperbolic_range_eV": 0.0, "absorption_of_a_small_sphere_in_water_um2_per_um3": {"400 to 700 nm": 9.4, "700 to 1350 nm": 3.0}, "mean_interband_ε2_from_800_to_2500_nm": 68}, "structure": {"cell": {"a": 5.105, "b": 10.096, "c": 4.413}, "sites": [["V", "2a", 0, 0, 0], ["V", "4g", 0.1484, 0.251, 0], ["V", "4h", 0.1666, 0.6152, 0.5], ["W", "2c", 0, 0.5, 0], ["Mo", "4h", 0.1663, 0.8709, 0.5]], "relaxed_in": "r²SCAN", "starting_structure": "a calculated one from the Alexandria database"}, "ground_state": {"method": "r²SCAN", "program": "dft", "energy_above_hull_meV_per_atom": 81, "magnetic_order": "none"}, "notes_on_the_results": {"notes": ["The free electrons' plasma energy is 4.12 eV (4.5 along a, 4.0 along b and 3.9 along c). The plasmon is given for light polarised along a, where the crystal conducts best. With the transitions between bands, the lowest plasmon lies at 11.86 eV, where that polarisation's ε₁ rises through zero and ε₂, with the free electrons' part, is 1.4.", "For light polarised along a, the ε₂ of the transitions between bands is already over 1 at 0.3 eV, the lowest energy that is looked at, so no onset is given. A clear window, in which it stays under 1 just above the plasmon, is looked for only where the plasmon lies under 5 eV.", "At 633 nm, depending on the polarisation, it reflects 64% along a, 66% along b and 61% along c, a contrast of 5 points.", "The absorption of a small sphere of it in water has no strong, clear peak between 0.5 and 5 eV, but rises to 29 μm² per μm³ by 5 eV. The sphere's plasmon needs ε₁ near −3.5 and a small ε₂.", "From 0.76 eV to 1.13 eV, ε₁ is negative for one polarisation and positive for another, and that is the widest of several such stretches. But to count as hyperbolic it has to be larger in size than ε₂ in both, and no such range is 0.05 eV wide. Within that stretch it comes nearest at 0.92 eV, where ε is −17 + 87i along a, 8.6 + 71i along b and −23 + 68i along c."]}, "run_times": {"this_property": ["r²SCAN single point with independent-particle optics (16 atoms, 252 k-points, 126-point k-mesh for the optics, 260 bands, k·p interpolation between the k-points): 5.0 min on 4 vCPUs (Intel Xeon)."]}}